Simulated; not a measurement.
{"formula": "Pt13In9", "space_group": "C2/m", "property": "orbital make-up of the electronic states", "method": {"name": "r²SCAN, with Löwdin's projections of the states", "program": "our DFT code", "known_error": "In our tests on 61 crystals, our DFT code and VASP agreed within 0.05 eV on a centre and 1 point on a share nine times in ten, but another choice of orbitals often changes a share by 10 to 60% of itself, and typically moves a centre by 0.1 eV, or by 0.3 for an early metal's d and 0.7 for a metal's p."}, "notes": ["Our DFT code projects the states on free atoms' orbitals, made orthogonal by Löwdin's method, and our own script averages over energy, so counts and shares are approximate.", "A shell's centre is the mean energy of the middle 80% of its filled states, over all its element's atoms, and its marks are the means around their 10% and 90% points. Its count includes its share of the bonds, so a formally empty shell has one too.", "Energies are from the Fermi level, and states are counted down to −12 eV, or −17 for In 5s and In 5p. A shell may have gaps between its marks, so its centre is a mean and needn't be a level. Weight in a distant band can pull a mark far out, and the centre too.", "Densities of states are of both spins, and are converged to about 5%, except beside narrow peaks and in dips. Those at the Fermi level are averaged over about 0.1 eV, so beside a steep edge they take in its tail.", "The rest of the states lies in shells that aren't named, such as most elements' outer s, or in no orbital, as between the atoms. Most metals' empty p shells aren't projected on, so their neighbours' counts and shares take in part of that weight.", "These states are calculated without spin–orbit coupling, which would split In 5p and Pt 5d."], "values": {"filled_shells": {"Pt 5d": {"electrons_per_atom": 9.1, "centre_eV": -3.24, "lower_mark_eV": -5.3, "upper_mark_eV": -1.4}, "In 5s": {"electrons_per_atom": 1.1, "centre_eV": -6.54, "lower_mark_eV": -9.1, "upper_mark_eV": -1.8}, "In 5p": {"electrons_per_atom": 2.0, "centre_eV": -4.29, "lower_mark_eV": -7.9, "upper_mark_eV": -0.9}}, "states_at_the_fermi_level_per_eV_per_atom": 0.32, "mean_states_per_eV_per_atom_in_ranges_from_the_fermi_level": {"−1.5 to 0 eV": 0.55, "−0.3 to 0 eV": 0.3, "0 to 0.3 eV": 0.31, "0 to 1.5 eV": 0.31}, "shares_at_the_fermi_level_percent": {"Pt 5d": 49, "In 5p": 34, "In 5s": 7, "the rest": 10}, "states_at_the_fermi_level_per_eV_per_atom_of_its_element": {"Pt 5d": 0.27, "In 5s": 0.052, "In 5p": 0.27}}, "structure": {"cell": {"a": 11.259, "b": 8.88, "c": 9.565, "beta": 125.53}, "sites": [["Pt", "2a", 0, 0, 0], ["Pt", "4f", 0.25, 0.25, 0.5], ["Pt", "4h", 0, 0.2459, 0.5], ["Pt", "4i", 0.2553, 0, 0.0063], ["Pt", "4i", 0.4556, 0, 0.6784], ["Pt", "8j", 0.1989, 0.2587, 0.1587], ["In", "2b", 0, 0.5, 0], ["In", "4i", 0.1797, 0, 0.6209], ["In", "4i", 0.2979, 0, 0.3342], ["In", "8j", 0.0366, 0.2125, 0.8095]], "relaxed_in": "r²SCAN", "starting_structure": "a calculated one from the Materials Project"}, "ground_state": {"method": "r²SCAN", "program": "our DFT code", "energy_above_hull_meV_per_atom": 59, "magnetic_order": "none"}, "notes_on_the_results": {"notes": ["Within 1.5 eV of the Fermi level the density of states, per eV and atom and averaged over about 0.1 eV, is highest (1.05) at the lower end of that range. Within 1.5 eV of the Fermi level it is lowest (0.23) at the upper end of that range."]}, "run_times": {"this_property": ["Our DFT code, r²SCAN single point with density of states (22 atoms, 6×6×6 k-mesh, 11×11×11 k-mesh for the density of states): 2.7 min on 16 vCPUs (AMD EPYC)."]}}